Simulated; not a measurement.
{"material": "NbAu₂ on 3C-SiC(001)", "family": "contacts to silicon carbide", "design": {"semiconductor": "3C-SiC", "face": "(001)", "contact": "NbAu2"}, "name": "NbAu₂ on 3C-SiC(001)", "semiconductor": "3C-SiC", "semiconductor_face": "(001)", "contact": "NbAu2", "contact_structure": "relaxed from COD 1510446", "contact_space_group": "P6/mmm", "spin": "none, so any magnetic order is left out", "terminating_element": null, "segregated_element": null, "method": "Periodic cells of alternating semiconductor and contact, each with two interfaces and its own orientation of the contact, which takes the strain. The learned potential PET-MAD chose each cell's endings and arrangement. Our DFT code then relaxed all but the semiconductor's middle in r²SCAN (PAW, 480 eV). A barrier joins r²SCAN's Fermi level to the bulk's HSE06 band edges through the electrostatic potential in that middle, with spin–orbit coupling in the valence edge. It and the interface energy are means of the cell's two interfaces. The interface energy is against the bulk semiconductor and the strained contact, whose strain energy is the learned potential's, at the chemical potentials given, which are in the middle of any range that is left free, and against the pure element for any added atoms. That with no reservoir has each cell at the potentials that favour it least, of those that the two crystals allow. A relaxation has settled once its forces are under 0.12 eV/Å and the next step promises under 0.03 eV, or once they are under 0.35 eV/Å and two steps have gained under 0.03 eV.", "check_against_measurements": {"summary": "This method failed its comparison with measurements on such contacts. Against 8 published barriers of cleanly laid or reacted contacts on bare 6H-SiC, it was 0.39 eV off (root mean square), and 0.18 eV too high on average. Seven more, on oxygen-covered 3C-SiC, were 0.71 eV too low. Over all 15, the difference between two contacts was 0.51 eV off, which is worse than the 0.41 eV of predicting none, and had the right sign in only 12 of 23 pairs that differ by 0.2 eV or more. Most compounds, and interface energies, are unchecked. The calculated gaps are 0.11 to 0.14 eV under the measured ones in Hara's thesis (Kyoto University). So these values are this method's, and aren't known to be a real contact's.", "properties": {}}, "notes": ["every interface is clean and at 0 K; the search lets the outer 3 to 4 Å of each crystal mix, which for a reactive metal can take up most or all of the contact, as that may be only 11 Å thick", "the search is short and can miss the lowest arrangement, and the barriers have no image lowering or band bending", "the k-mesh is shifted to leave out the zone's centre, so states at a band's very edge aren't sampled; a negative barrier means that the Fermi level lies in the band, and its size is rough", "VASP supplied the band edges' small steps from the k-mesh to the true extrema, and the spin–orbit shift"], "electron_barrier_eV": 0.78, "hole_barrier_eV": 1.44, "hse06_band_gap_eV": 2.22, "interface_energy_J_per_m2": 1.89, "interface_energy_with_no_reservoir_J_per_m2": 2.27, "values_are": "means over the cells", "cells_without_a_result": 0, "barrier_standard_error_eV": 0.19, "barrier_standard_error_is": "from the 0.27 eV by which such a contact's cells usually scatter", "chemical_potentials_against_the_elements_eV": {"Si": -0.36, "C": -0.36, "Nb": -0.25, "Au": -0.13}, "cells": [{"contact_face": "(10-10)", "contact_strains_percent": [3.8, -4.8], "area_angstrom2": 75.8, "formula": "C72Au45Nb18Si80", "electron_barrier_eV": 0.76, "hole_barrier_eV": 1.46, "interface_energy_J_per_m2": 2.01, "rough_electron_barriers_at_the_semiconductors_upper_and_lower_faces_from_the_field_in_its_middle_eV": [0.86, 0.67], "k_mesh": [4, 2, 1], "largest_force_eV_per_angstrom": 0.071, "relaxation_settled": true, "thickest_mixed_layer_angstrom": 0.0, "contact_atoms": 63, "contact_atoms_over_3.6_angstrom_from_the_semiconductors": 42, "structure_from_the_learned_potential": {"lattice_angstrom": [[3.079, 6.157, 0.0], [-9.236, 6.157, 0.0], [1.028, -2.489, 36.562]], "species": ["Nb", "Nb", "Nb", "Nb", "Nb", "Nb", "Au", "Au", "Au", "Au", "Au", "Au", "Au", "Au", "Au", "Au", "Si", "Si", "Si", "Si", "Si", "Si", "Si", "Si", "C", "C", "C", "C", "C", "C", "C", "C", "Si", "Si", "Si", "Si", "Si", "Si", "Si", "Si", "C", "C", "C", "C", "C", "C", "C", "C", "Si", "Si", "Si", "Si", "Si", "Si", "Si", "Si", "C", "C", "C", "C", "C", "C", "C", "C", "Si", "Si", "Si", "Si", "Si", "Si", "Si", "Si", "C", "C", "C", "C", "C", "C", "C", "C", "Si", "Si", "Si", "Si", "Si", "Si", "Si", "Si", "C", "C", "C", "C", "C", "C", "C", "C", "Si", "Si", "Si", "Si", "Si", "Si", "Si", "Si", "C", "C", "C", "C", "C", "C", "C", "C", "Si", "Si", "Si", "Si", "Si", "Si", "Si", "Si", "C", "C", "C", "C", "C", "C", "C", "C", "Si", "Si", "Si", "Si", "Si", "Si", "Si", "Si", "C", "C", "C", "C", "C", "C", "C", "C", "Si", "Si", "Si", "Si", "Si", "Si", "Si", "Si", "C", "C", "C", "C", "C", "C", "C", "C", "Si", "Si", "Si", "Si", "Si", "Si", "Si", "Si", "Au", "Au", "Au", "Au", "Au", "Au", "Au", "Au", "Au", "Au", "Au", "Nb", "Nb", "Nb", "Nb", "Nb", "Nb", "Au", "Au", "Au", "Au", "Au", "Au", "Au", "Au", "Au", "Au", "Au", "Au", "Nb", "Nb", "Nb", "Nb", "Nb", "Nb", "Au", "Au", "Au", "Au", "Au", "Au", "Au", "Au", "Au", "Au", "Au", "Au"], "cartesian_positions_angstrom": [[-6.157, 10.777, -14.862], [0.499, 3.626, -14.726], [-6.654, 5.606, -14.718], [-2.023, 2.513, -14.679], [-4.126, 6.713, -14.666], [-1.533, 7.689, -14.629], [1.15, 6.059, -13.347], [-4.24, 9.332, -13.34], [-4.575, 4.43, -12.822], [-1.589, 4.805, -12.823], [-0.207, 2.063, -12.334], [-5.952, 7.182, -12.331], [-7.128, 9.791, -12.361], [-8.264, 5.612, -12.359], [-2.931, 7.262, -12.13], [-0.132, 8.14, -12.133], [-7.702, 7.702, -10.441], [-4.975, 4.593, -10.371], [-1.184, 4.652, -10.37], [-1.59, 1.585, -10.341], [-4.563, 7.661, -10.345], [-4.285, 10.788, -10.305], [1.204, 4.613, -10.304], [-1.532, 7.702, -10.235], [1.546, 6.177, -9.292], [-4.627, 9.224, -9.295], [-7.694, 6.184, -9.266], [1.533, 3.06, -9.265], [-4.619, 6.132, -9.27], [-1.538, 3.114, -9.268], [-1.514, 6.144, -9.23], [-4.643, 3.102, -9.231], [-9.232, 6.16, -8.197], [-6.163, 9.24, -8.198], [-3.076, 6.134, -8.184], [-3.081, 3.111, -8.183], [-6.156, 6.177, -8.165], [-0.002, 3.068, -8.162], [0.016, 6.169, -8.149], [-3.094, 9.232, -8.151], [-6.158, 10.778, -7.103], [-0.005, 1.53, -7.084], [-6.154, 7.714, -7.085], [-3.086, 7.683, -7.087], [0.005, 7.718, -7.086], [-6.17, 4.627, -7.08], [0.011, 4.617, -7.078], [-3.08, 4.622, -7.073], [-7.697, 7.698, -5.993], [1.546, 4.617, -5.991], [-4.626, 10.779, -5.992], [-1.54, 7.698, -5.994], [-4.619, 7.698, -5.988], [-1.539, 1.543, -5.988], [-4.623, 4.621, -5.988], [-1.536, 4.62, -5.988], [1.54, 6.158, -4.902], [-1.538, 3.081, -4.899], [-4.619, 9.239, -4.902], [-7.698, 6.16, -4.902], [-7.695, 9.236, -4.902], [-1.538, 6.16, -4.902], [-4.62, 3.079, -4.903], [-4.62, 6.159, -4.899], [-6.157, 9.236, -3.81], [0.0, 0.0, -3.81], [-3.079, 6.157, -3.81], [-3.079, 9.236, -3.81], [-6.157, 6.157, -3.81], [0.0, 3.079, -3.81], [0.0, 6.157, -3.81], [-3.079, 3.079, -3.81], [-6.157, 10.775, -2.721], [0.0, 1.539, -2.721], [-3.079, 7.696, -2.721], [-6.157, 4.618, -2.721], [-6.157, 7.696, -2.721], [0.0, 4.618, -2.721], [0.0, 7.696, -2.721], [-3.079, 4.618, -2.721], [-4.618, 7.696, -1.633], [-4.618, 10.775, -1.633], [-1.539, 4.618, -1.633], [-1.539, 7.696, -1.633], [-4.618, 4.618, -1.633], [-7.696, 7.696, -1.633], [1.539, 4.618, -1.633], [-1.539, 1.539, -1.633], [-4.618, 9.236, -0.544], [-7.696, 6.157, -0.544], [-1.539, 6.157, -0.544], [-4.618, 3.079, -0.544], [-4.618, 6.157, -0.544], [1.539, 3.079, -0.544], [1.539, 6.157, -0.544], [-1.539, 3.079, -0.544], [-3.079, 6.157, 0.544], [-3.079, 9.236, 0.544], [0.0, 3.079, 0.544], [0.0, 6.157, 0.544], [-3.079, 3.079, 0.544], [-6.157, 6.157, 0.544], [-6.157, 9.236, 0.544], [0.0, 0.0, 0.544], [-3.079, 7.696, 1.633], [-6.157, 4.618, 1.633], [0.0, 4.618, 1.633], [0.0, 7.696, 1.633], [-3.079, 4.618, 1.633], [-6.157, 7.696, 1.633], [-6.157, 10.775, 1.633], [0.0, 1.539, 1.633], [-1.539, 4.618, 2.721], [-1.539, 7.696, 2.721], [-7.696, 7.696, 2.721], [1.539, 4.618, 2.721], [-1.539, 1.539, 2.721], [-4.618, 4.618, 2.721], [-4.618, 7.696, 2.721], [-4.618, 10.775, 2.721], [-1.539, 6.157, 3.81], [-4.618, 3.079, 3.81], [1.539, 3.079, 3.81], [1.539, 6.157, 3.81], [-1.539, 3.079, 3.81], [-4.618, 6.157, 3.81], [-4.618, 9.236, 3.81], [-7.696, 6.157, 3.81], [-0.001, 3.077, 4.899], [-0.003, 6.156, 4.906], [-6.153, 6.164, 4.902], [-6.159, 9.228, 4.903], [-9.236, 6.157, 4.897], [-3.076, 3.073, 4.907], [-3.078, 6.151, 4.9], [-3.076, 9.233, 4.895], [-6.133, 4.621, 5.976], [-6.178, 10.771, 5.977], [-3.097, 7.69, 5.981], [0.02, 1.542, 5.986], [-0.022, 4.614, 5.998], [-3.06, 4.614, 6.002], [-0.004, 7.692, 6.009], [-6.154, 7.695, 6.015], [-4.614, 10.775, 7.026], [-1.502, 1.534, 7.074], [-1.583, 7.691, 7.076], [-4.59, 4.617, 7.083], [1.51, 4.604, 7.078], [-4.611, 7.701, 7.113], [-7.693, 7.696, 7.116], [-1.539, 4.604, 7.126], [-4.622, 9.265, 8.133], [1.545, 6.149, 8.134], [-7.682, 6.127, 8.134], [-1.556, 9.224, 8.144], [-4.578, 6.16, 8.211], [-1.58, 6.172, 8.208], [-1.504, 3.05, 8.208], [1.509, 3.086, 8.211], [-6.143, 11.98, 9.175], [0.014, 6.46, 9.198], [-3.088, 9.609, 9.187], [-3.096, 2.742, 9.204], [-6.149, 9.484, 9.251], [-6.148, 5.935, 9.261], [-3.082, 6.029, 9.36], [0.005, 3.056, 9.384], [-6.156, 7.726, 10.937], [-3.181, 4.21, 11.015], [0.171, 1.121, 11.008], [-0.024, 5.005, 11.012], [-3.52, 8.885, 11.391], [-0.182, 7.636, 12.305], [-5.058, 11.116, 12.266], [-2.702, 6.518, 12.368], [-5.381, 5.542, 12.407], [-7.389, 9.706, 12.461], [-0.96, 2.925, 12.594], [2.058, 6.278, 13.83], [-5.107, 8.263, 13.814], [-7.696, 7.269, 13.851], [-0.485, 5.26, 13.966], [-3.099, 4.17, 13.968], [-2.526, 9.266, 13.923], [-2.818, 6.739, 15.14], [1.801, 3.712, 15.18], [-5.384, 5.712, 15.151], [-0.257, 7.796, 15.148], [-0.744, 2.622, 15.271], [-4.853, 10.825, 15.034], [-3.858, 8.806, 16.511], [0.773, 5.754, 16.578], [-6.414, 7.781, 16.512], [-4.367, 3.668, 16.603], [-1.799, 4.713, 16.593], [0.303, 0.521, 16.549], [-6.15, 10.326, 17.87], [-1.537, 7.257, 17.907], [0.521, 3.161, 17.896], [-6.669, 5.207, 17.841], [-4.104, 6.241, 17.869], [-2.049, 2.136, 17.909], [-3.861, 8.874, 19.206], [0.724, 5.813, 19.276], [-6.384, 7.69, 19.205], [-4.327, 3.652, 19.3], [-1.734, 4.6, 19.289], [0.236, 0.608, 19.265], [-4.866, 10.882, 20.805], [-0.264, 7.771, 20.894], [1.796, 3.674, 20.499], [-5.393, 5.688, 20.822], [-2.818, 6.734, 20.508], [-0.757, 2.626, 20.889]]}, "structure_relaxed_in_r2scan": {"lattice_angstrom": [[3.079, 6.157, 0.0], [-9.236, 6.157, 0.0], [1.024, -2.475, 36.635]], "species": ["Nb", "Nb", "Nb", "Nb", "Nb", "Nb", "Au", "Au", "Au", "Au", "Au", "Au", "Au", "Au", "Au", "Au", "Si", "Si", "Si", "Si", "Si", "Si", "Si", "Si", "C", "C", "C", "C", "C", "C", "C", "C", "Si", "Si", "Si", "Si", "Si", "Si", "Si", "Si", "C", "C", "C", "C", "C", "C", "C", "C", "Si", "Si", "Si", "Si", "Si", "Si", "Si", "Si", "C", "C", "C", "C", "C", "C", "C", "C", "Si", "Si", "Si", "Si", "Si", "Si", "Si", "Si", "C", "C", "C", "C", "C", "C", "C", "C", "Si", "Si", "Si", "Si", "Si", "Si", "Si", "Si", "C", "C", "C", "C", "C", "C", "C", "C", "Si", "Si", "Si", "Si", "Si", "Si", "Si", "Si", "C", "C", "C", "C", "C", "C", "C", "C", "Si", "Si", "Si", "Si", "Si", "Si", "Si", "Si", "C", "C", "C", "C", "C", "C", "C", "C", "Si", "Si", "Si", "Si", "Si", "Si", "Si", "Si", "C", "C", "C", "C", "C", "C", "C", "C", "Si", "Si", "Si", "Si", "Si", "Si", "Si", "Si", "C", "C", "C", "C", "C", "C", "C", "C", "Si", "Si", "Si", "Si", "Si", "Si", "Si", "Si", "Au", "Au", "Au", "Au", "Au", "Au", "Au", "Au", "Au", "Au", "Au", "Nb", "Nb", "Nb", "Nb", "Nb", "Nb", "Au", "Au", "Au", "Au", "Au", "Au", "Au", "Au", "Au", "Au", "Au", "Au", "Nb", "Nb", "Nb", "Nb", "Nb", "Nb", "Au", "Au", "Au", "Au", "Au", "Au", "Au", "Au", "Au", "Au", "Au", "Au"], "cartesian_positions_angstrom": [[-6.16, 10.78, -14.949], [0.521, 3.556, -14.752], [-6.677, 5.668, -14.743], [-1.996, 2.496, -14.684], [-4.15, 6.724, -14.677], [-1.532, 7.686, -14.632], [1.18, 6.093, -13.428], [-4.282, 9.287, -13.434], [-4.545, 4.422, -12.814], [-1.623, 4.814, -12.821], [-0.162, 1.998, -12.269], [-6.001, 7.232, -12.266], [-7.184, 9.877, -12.402], [-8.215, 5.508, -12.398], [-2.954, 7.331, -12.135], [-0.117, 8.073, -12.137], [-7.699, 7.697, -10.405], [-4.987, 4.587, -10.379], [-1.172, 4.652, -10.384], [-1.588, 1.575, -10.326], [-4.568, 7.664, -10.328], [-4.315, 10.794, -10.279], [1.238, 4.602, -10.282], [-1.535, 7.699, -10.243], [1.55, 6.175, -9.273], [-4.629, 9.22, -9.273], [-7.696, 6.19, -9.24], [1.538, 3.049, -9.242], [-4.62, 6.127, -9.272], [-1.536, 3.112, -9.273], [-1.512, 6.145, -9.234], [-4.644, 3.094, -9.231], [-9.232, 6.159, -8.18], [-6.162, 9.236, -8.181], [-3.074, 6.126, -8.188], [-3.082, 3.111, -8.187], [-6.154, 6.176, -8.155], [-0.003, 3.063, -8.154], [0.013, 6.17, -8.145], [-3.092, 9.225, -8.145], [-6.157, 10.776, -7.091], [-0.007, 1.531, -7.071], [-6.15, 7.707, -7.071], [-3.084, 7.676, -7.084], [0.005, 7.718, -7.083], [-6.167, 4.621, -7.077], [0.01, 4.617, -7.076], [-3.079, 4.619, -7.074], [-7.696, 7.697, -5.988], [1.545, 4.617, -5.989], [-4.623, 10.778, -5.989], [-1.54, 7.697, -5.995], [-4.616, 7.694, -5.984], [-1.541, 1.543, -5.985], [-4.621, 4.618, -5.988], [-1.536, 4.619, -5.988], [1.538, 6.157, -4.9], [-1.538, 3.081, -4.898], [-4.617, 9.237, -4.9], [-7.698, 6.158, -4.899], [-7.695, 9.236, -4.899], [-1.537, 6.158, -4.902], [-4.62, 3.077, -4.902], [-4.619, 6.155, -4.898], [-6.157, 9.236, -3.81], [0.0, 0.0, -3.81], [-3.079, 6.157, -3.81], [-3.079, 9.236, -3.81], [-6.157, 6.157, -3.81], [0.0, 3.079, -3.81], [0.0, 6.157, -3.81], [-3.079, 3.079, -3.81], [-6.157, 10.775, -2.721], [0.0, 1.539, -2.721], [-3.079, 7.696, -2.721], [-6.157, 4.618, -2.721], [-6.157, 7.696, -2.721], [0.0, 4.618, -2.721], [0.0, 7.696, -2.721], [-3.079, 4.618, -2.721], [-4.618, 7.696, -1.633], [-4.618, 10.775, -1.633], [-1.539, 4.618, -1.633], [-1.539, 7.696, -1.633], [-4.618, 4.618, -1.633], [-7.696, 7.696, -1.633], [1.539, 4.618, -1.633], [-1.539, 1.539, -1.633], [-4.618, 9.236, -0.544], [-7.696, 6.157, -0.544], [-1.539, 6.157, -0.544], [-4.618, 3.079, -0.544], [-4.618, 6.157, -0.544], [1.539, 3.079, -0.544], [1.539, 6.157, -0.544], [-1.539, 3.079, -0.544], [-3.079, 6.157, 0.544], [-3.079, 9.236, 0.544], [0.0, 3.079, 0.544], [0.0, 6.157, 0.544], [-3.079, 3.079, 0.544], [-6.157, 6.157, 0.544], [-6.157, 9.236, 0.544], [0.0, 0.0, 0.544], [-3.079, 7.696, 1.633], [-6.157, 4.618, 1.633], [0.0, 4.618, 1.633], [0.0, 7.696, 1.633], [-3.079, 4.618, 1.633], [-6.157, 7.696, 1.633], [-6.157, 10.775, 1.633], [0.0, 1.539, 1.633], [-1.539, 4.618, 2.721], [-1.539, 7.696, 2.721], [-7.696, 7.696, 2.721], [1.539, 4.618, 2.721], [-1.539, 1.539, 2.721], [-4.618, 4.618, 2.721], [-4.618, 7.696, 2.721], [-4.618, 10.775, 2.721], [-1.539, 6.157, 3.81], [-4.618, 3.079, 3.81], [1.539, 3.079, 3.81], [1.539, 6.157, 3.81], [-1.539, 3.079, 3.81], [-4.618, 6.157, 3.81], [-4.618, 9.236, 3.81], [-7.696, 6.157, 3.81], [-0.0, 3.077, 4.896], [-0.003, 6.159, 4.905], [-6.153, 6.164, 4.901], [-6.158, 9.229, 4.903], [-9.236, 6.157, 4.894], [-3.078, 3.072, 4.906], [-3.078, 6.151, 4.897], [-3.076, 9.231, 4.893], [-6.132, 4.619, 5.971], [-6.172, 10.773, 5.973], [-3.097, 7.688, 5.975], [0.021, 1.54, 5.977], [-0.02, 4.616, 5.986], [-3.062, 4.612, 5.996], [-0.004, 7.692, 6.01], [-6.153, 7.693, 6.012], [-4.608, 10.777, 7.016], [-1.496, 1.534, 7.068], [-1.589, 7.686, 7.072], [-4.592, 4.612, 7.076], [1.508, 4.609, 7.064], [-4.609, 7.698, 7.105], [-7.694, 7.696, 7.11], [-1.536, 4.599, 7.115], [-4.616, 9.264, 8.115], [1.548, 6.148, 8.12], [-7.678, 6.125, 8.134], [-1.554, 9.222, 8.141], [-4.581, 6.15, 8.217], [-1.578, 6.162, 8.199], [-1.501, 3.05, 8.195], [1.513, 3.091, 8.193], [-6.151, 11.998, 9.173], [0.017, 6.449, 9.187], [-3.092, 9.532, 9.182], [-3.087, 2.762, 9.203], [-6.144, 9.471, 9.229], [-6.151, 6.009, 9.276], [-3.074, 5.949, 9.332], [0.009, 3.08, 9.36], [-6.172, 7.794, 11.004], [-3.144, 4.21, 11.07], [0.206, 1.154, 10.99], [-0.049, 5.036, 11.049], [-3.574, 9.015, 11.423], [-0.23, 7.697, 12.35], [-5.102, 11.175, 12.322], [-2.768, 6.598, 12.355], [-5.405, 5.554, 12.398], [-7.432, 9.766, 12.51], [-0.951, 2.898, 12.607], [2.028, 6.302, 13.85], [-5.145, 8.285, 13.831], [-7.726, 7.32, 13.833], [-0.478, 5.287, 13.946], [-3.092, 4.175, 13.95], [-2.539, 9.27, 13.948], [-2.815, 6.738, 15.141], [1.798, 3.731, 15.222], [-5.382, 5.713, 15.139], [-0.255, 7.813, 15.189], [-0.757, 2.659, 15.288], [-4.86, 10.853, 15.079], [-3.865, 8.8, 16.52], [0.757, 5.767, 16.616], [-6.411, 7.779, 16.516], [-4.38, 3.681, 16.623], [-1.816, 4.727, 16.635], [0.287, 0.556, 16.571], [-6.15, 10.358, 17.91], [-1.538, 7.263, 17.933], [0.508, 3.172, 17.938], [-6.666, 5.21, 17.876], [-4.109, 6.236, 17.91], [-2.054, 2.15, 17.958], [-3.845, 8.855, 19.203], [0.715, 5.822, 19.316], [-6.419, 7.731, 19.201], [-4.302, 3.624, 19.321], [-1.735, 4.614, 19.334], [0.201, 0.653, 19.286], [-4.871, 10.892, 20.716], [-0.25, 7.774, 20.982], [1.773, 3.674, 20.54], [-5.388, 5.706, 20.731], [-2.795, 6.763, 20.543], [-0.771, 2.646, 20.968]]}}, {"contact_face": "(10-10)", "contact_strains_percent": [5.8, -6.6], "area_angstrom2": 75.8, "formula": "C72Au40Nb18Si80", "electron_barrier_eV": 0.79, "hole_barrier_eV": 1.43, "interface_energy_J_per_m2": 1.76, "rough_electron_barriers_at_the_semiconductors_upper_and_lower_faces_from_the_field_in_its_middle_eV": [0.71, 0.88], "k_mesh": [4, 4, 1], "largest_force_eV_per_angstrom": 0.109, "relaxation_settled": true, "thickest_mixed_layer_angstrom": 0.0, "contact_atoms": 58, "contact_atoms_over_3.6_angstrom_from_the_semiconductors": 38, "structure_from_the_learned_potential": {"lattice_angstrom": [[6.157, 6.157, 0.0], [-6.157, 6.157, 0.0], [-0.013, -0.038, 35.372]], "species": ["Nb", "Nb", "Nb", "Nb", "Nb", "Nb", "Au", "Au", "Au", "Au", "Au", "Au", "Au", "Au", "Au", "Au", "Si", "Si", "Si", "Si", "Si", "Si", "Si", "Si", "C", "C", "C", "C", "C", "C", "C", "C", "Si", "Si", "Si", "Si", "Si", "Si", "Si", "Si", "C", "C", "C", "C", "C", "C", "C", "C", "Si", "Si", "Si", "Si", "Si", "Si", "Si", "Si", "C", "C", "C", "C", "C", "C", "C", "C", "Si", "Si", "Si", "Si", "Si", "Si", "Si", "Si", "C", "C", "C", "C", "C", "C", "C", "C", "Si", "Si", "Si", "Si", "Si", "Si", "Si", "Si", "C", "C", "C", "C", "C", "C", "C", "C", "Si", "Si", "Si", "Si", "Si", "Si", "Si", "Si", "C", "C", "C", "C", "C", "C", "C", "C", "Si", "Si", "Si", "Si", "Si", "Si", "Si", "Si", "C", "C", "C", "C", "C", "C", "C", "C", "Si", "Si", "Si", "Si", "Si", "Si", "Si", "Si", "C", "C", "C", "C", "C", "C", "C", "C", "Si", "Si", "Si", "Si", "Si", "Si", "Si", "Si", "C", "C", "C", "C", "C", "C", "C", "C", "Si", "Si", "Si", "Si", "Si", "Si", "Si", "Si", "Au", "Au", "Au", "Au", "Au", "Au", "Nb", "Nb", "Nb", "Nb", "Nb", "Nb", "Au", "Au", "Au", "Au", "Au", "Au", "Au", "Au", "Au", "Au", "Au", "Au", "Nb", "Nb", "Nb", "Nb", "Nb", "Nb", "Au", "Au", "Au", "Au", "Au", "Au", "Au", "Au", "Au", "Au", "Au", "Au"], "cartesian_positions_angstrom": [[0.519, 5.132, -14.765], [-2.559, 8.21, -14.765], [2.563, 7.234, -14.762], [-0.516, 10.312, -14.762], [-1.536, 3.103, -14.768], [-4.614, 6.181, -14.767], [2.046, 9.899, -13.282], [5.124, 6.821, -13.281], [1.043, 2.46, -13.287], [-2.036, 5.538, -13.286], [3.081, 4.641, -13.026], [0.001, 7.72, -13.026], [-2.912, 7.808, -11.974], [0.167, 4.73, -11.974], [-0.17, 10.687, -11.973], [2.908, 7.608, -11.973], [-1.314, 1.521, -10.4], [-1.763, 4.645, -10.398], [-4.392, 4.6, -10.399], [1.315, 1.566, -10.398], [4.331, 4.617, -10.293], [-1.258, 7.706, -10.291], [1.253, 7.694, -10.293], [1.821, 4.628, -10.291], [-1.54, 3.082, -9.309], [-4.618, 6.162, -9.31], [4.611, 6.173, -9.256], [1.545, 3.071, -9.255], [-1.534, 6.15, -9.255], [1.532, 9.251, -9.256], [-1.54, 9.24, -9.219], [1.539, 6.161, -9.219], [-0.006, 3.097, -8.196], [0.005, 12.304, -8.197], [3.083, 9.225, -8.197], [-3.084, 6.176, -8.196], [3.082, 6.19, -8.159], [0.003, 9.269, -8.159], [-3.083, 9.211, -8.159], [-0.004, 6.132, -8.159], [-3.079, 4.622, -7.104], [-0.001, 1.543, -7.104], [3.078, 4.622, -7.086], [-0.0, 7.7, -7.086], [-0.005, 4.609, -7.069], [3.082, 7.713, -7.069], [-3.084, 7.688, -7.068], [0.004, 10.792, -7.069], [-1.546, 4.618, -5.994], [-4.611, 4.623, -5.994], [-1.533, 1.544, -5.993], [1.532, 1.538, -5.994], [4.616, 4.623, -5.99], [-1.538, 7.696, -5.99], [1.538, 7.702, -5.99], [1.54, 4.617, -5.989], [-1.54, 3.081, -4.899], [-1.54, 6.157, -4.899], [-4.618, 6.159, -4.899], [1.538, 3.078, -4.899], [1.539, 6.159, -4.9], [1.539, 9.24, -4.899], [-1.54, 9.238, -4.9], [4.618, 6.162, -4.899], [0.0, 0.0, -3.81], [0.0, 3.079, -3.81], [-3.079, 3.079, -3.81], [-3.079, 6.157, -3.81], [3.079, 3.079, -3.81], [3.079, 6.157, -3.81], [0.0, 6.157, -3.81], [0.0, 9.236, -3.81], [0.0, 1.539, -2.721], [0.0, 4.618, -2.721], [-3.079, 4.618, -2.721], [-3.079, 7.696, -2.721], [3.079, 4.618, -2.721], [3.079, 7.696, -2.721], [0.0, 7.696, -2.721], [0.0, 10.775, -2.721], [1.539, 10.775, -1.633], [1.539, 1.539, -1.633], [4.618, 7.696, -1.633], [-1.539, 4.618, -1.633], [-1.539, 7.696, -1.633], [4.618, 4.618, -1.633], [1.539, 4.618, -1.633], [1.539, 7.696, -1.633], [-4.618, 6.157, -0.544], [1.539, 3.079, -0.544], [-1.539, 3.079, -0.544], [-1.539, 6.157, -0.544], [-1.539, 9.236, -0.544], [4.618, 6.157, -0.544], [1.539, 6.157, -0.544], [1.539, 9.236, -0.544], [-3.079, 3.079, 0.544], [-3.079, 6.157, 0.544], [0.0, 0.0, 0.544], [0.0, 3.079, 0.544], [0.0, 6.157, 0.544], [0.0, 9.236, 0.544], [3.079, 3.079, 0.544], [3.079, 6.157, 0.544], [-3.079, 4.618, 1.633], [-3.079, 7.696, 1.633], [0.0, 1.539, 1.633], [0.0, 4.618, 1.633], [0.0, 7.696, 1.633], [0.0, 10.775, 1.633], [3.079, 4.618, 1.633], [3.079, 7.696, 1.633], [4.618, 7.696, 2.721], [-1.539, 4.618, 2.721], [-4.618, 4.618, 2.721], [1.539, 1.539, 2.721], [1.539, 4.618, 2.721], [1.539, 7.696, 2.721], [-1.539, 7.696, 2.721], [4.618, 4.618, 2.721], [-1.539, 3.079, 3.81], [-1.539, 6.157, 3.81], [-4.618, 6.157, 3.81], [1.539, 3.079, 3.81], [1.539, 6.157, 3.81], [1.539, 9.236, 3.81], [-1.539, 9.236, 3.81], [4.618, 6.157, 3.81], [-0.003, -0.009, 4.897], [0.004, 3.084, 4.897], [-3.082, 3.069, 4.897], [-3.074, 6.163, 4.898], [3.081, 3.074, 4.904], [3.077, 6.157, 4.904], [0.002, 6.153, 4.904], [-0.002, 9.237, 4.904], [-3.078, 4.616, 5.962], [0.0, 1.537, 5.962], [0.0, 7.694, 5.992], [3.079, 4.615, 5.993], [0.014, 4.619, 6.007], [3.066, 7.69, 6.007], [-0.012, 10.769, 6.007], [-3.064, 7.699, 6.007], [-1.559, 4.608, 7.063], [1.52, 1.529, 7.063], [-4.597, 4.622, 7.064], [-1.519, 1.543, 7.063], [1.57, 4.611, 7.108], [1.51, 7.697, 7.108], [-1.508, 7.69, 7.108], [4.589, 4.618, 7.108], [-1.541, 3.076, 8.137], [-4.62, 6.154, 8.137], [1.539, 3.053, 8.158], [-1.538, 6.132, 8.159], [1.539, 9.253, 8.158], [4.617, 6.174, 8.158], [-1.54, 9.234, 8.235], [1.539, 6.155, 8.235], [-0.02, 5.74, 9.227], [-3.099, 8.819, 9.227], [0.023, 9.642, 9.233], [3.102, 6.564, 9.233], [-0.019, 3.299, 9.238], [3.096, 9.006, 9.239], [-3.098, 6.377, 9.238], [0.017, 12.084, 9.239], [-0.0, 1.534, 10.983], [-3.079, 4.612, 10.983], [2.165, 3.576, 11.241], [-0.913, 6.655, 11.241], [0.899, 8.712, 11.245], [3.978, 5.634, 11.245], [3.529, 8.222, 12.225], [0.451, 11.3, 12.225], [-3.541, 7.154, 12.239], [-0.463, 4.075, 12.239], [-1.544, 9.229, 12.487], [1.535, 6.151, 12.487], [-0.001, 1.526, 13.745], [-3.079, 4.605, 13.745], [4.118, 5.625, 13.956], [2.037, 3.585, 13.956], [1.04, 8.704, 13.956], [-1.042, 6.664, 13.956], [-1.54, 9.224, 15.25], [1.538, 6.146, 15.25], [-3.606, 7.16, 15.099], [-0.527, 4.082, 15.099], [0.527, 11.286, 15.095], [3.606, 8.207, 15.095], [2.046, 3.582, 16.737], [-1.033, 6.66, 16.737], [-0.006, 1.53, 16.609], [-3.085, 4.608, 16.609], [4.1, 5.635, 16.736], [1.022, 8.714, 16.736], [-1.542, 9.227, 17.964], [1.537, 6.149, 17.964], [-3.606, 7.166, 17.838], [-0.528, 4.088, 17.838], [0.522, 11.288, 17.836], [3.601, 8.209, 17.836], [3.068, 4.602, 19.535], [-0.01, 7.68, 19.535], [1.019, 2.557, 19.37], [-2.059, 5.636, 19.37], [5.117, 6.646, 19.372], [2.038, 9.725, 19.372]]}, "structure_relaxed_in_r2scan": {"lattice_angstrom": [[6.157, 6.157, 0.0], [-6.157, 6.157, 0.0], [-0.015, -0.03, 35.408]], "species": ["Nb", "Nb", "Nb", "Nb", "Nb", "Nb", "Au", "Au", "Au", "Au", "Au", "Au", "Au", "Au", "Au", "Au", "Si", "Si", "Si", "Si", "Si", "Si", "Si", "Si", "C", "C", "C", "C", "C", "C", "C", "C", "Si", "Si", "Si", "Si", "Si", "Si", "Si", "Si", "C", "C", "C", "C", "C", "C", "C", "C", "Si", "Si", "Si", "Si", "Si", "Si", "Si", "Si", "C", "C", "C", "C", "C", "C", "C", "C", "Si", "Si", "Si", "Si", "Si", "Si", "Si", "Si", "C", "C", "C", "C", "C", "C", "C", "C", "Si", "Si", "Si", "Si", "Si", "Si", "Si", "Si", "C", "C", "C", "C", "C", "C", "C", "C", "Si", "Si", "Si", "Si", "Si", "Si", "Si", "Si", "C", "C", "C", "C", "C", "C", "C", "C", "Si", "Si", "Si", "Si", "Si", "Si", "Si", "Si", "C", "C", "C", "C", "C", "C", "C", "C", "Si", "Si", "Si", "Si", "Si", "Si", "Si", "Si", "C", "C", "C", "C", "C", "C", "C", "C", "Si", "Si", "Si", "Si", "Si", "Si", "Si", "Si", "C", "C", "C", "C", "C", "C", "C", "C", "Si", "Si", "Si", "Si", "Si", "Si", "Si", "Si", "Au", "Au", "Au", "Au", "Au", "Au", "Nb", "Nb", "Nb", "Nb", "Nb", "Nb", "Au", "Au", "Au", "Au", "Au", "Au", "Au", "Au", "Au", "Au", "Au", "Au", "Nb", "Nb", "Nb", "Nb", "Nb", "Nb", "Au", "Au", "Au", "Au", "Au", "Au", "Au", "Au", "Au", "Au", "Au", "Au"], "cartesian_positions_angstrom": [[0.52, 5.098, -14.797], [-2.559, 8.176, -14.797], [2.577, 7.253, -14.797], [-0.502, 10.332, -14.797], [-1.529, 3.099, -14.762], [-4.608, 6.177, -14.762], [2.016, 9.892, -13.322], [5.095, 6.813, -13.322], [1.079, 2.462, -13.332], [-2.0, 5.54, -13.332], [3.094, 4.629, -13.058], [0.015, 7.708, -13.057], [-2.914, 7.772, -11.995], [0.165, 4.694, -11.995], [-0.169, 10.71, -11.994], [2.91, 7.632, -11.994], [-1.336, 1.517, -10.371], [-1.741, 4.645, -10.369], [-4.414, 4.596, -10.371], [1.337, 1.566, -10.369], [4.34, 4.62, -10.274], [-1.266, 7.699, -10.274], [1.261, 7.698, -10.274], [1.812, 4.62, -10.274], [-1.54, 3.08, -9.297], [-4.618, 6.159, -9.297], [4.608, 6.172, -9.239], [1.547, 3.068, -9.237], [-1.532, 6.146, -9.237], [1.53, 9.251, -9.239], [-1.541, 9.238, -9.212], [1.538, 6.159, -9.213], [-0.004, 3.099, -8.183], [0.003, 12.297, -8.184], [3.081, 9.218, -8.184], [-3.082, 6.177, -8.183], [3.079, 6.193, -8.15], [0.001, 9.271, -8.15], [-3.081, 9.203, -8.148], [-0.003, 6.124, -8.148], [-3.08, 4.619, -7.099], [-0.001, 1.54, -7.099], [3.078, 4.62, -7.084], [-0.0, 7.698, -7.084], [-0.005, 4.606, -7.058], [3.082, 7.711, -7.059], [-3.084, 7.685, -7.058], [0.004, 10.789, -7.059], [-1.547, 4.616, -5.989], [-4.611, 4.621, -5.989], [-1.532, 1.543, -5.989], [1.531, 1.538, -5.989], [4.615, 4.623, -5.986], [-1.537, 7.693, -5.986], [1.536, 7.701, -5.986], [1.542, 4.615, -5.986], [-1.539, 3.079, -4.897], [-1.539, 6.155, -4.897], [-4.618, 6.158, -4.897], [1.539, 3.076, -4.897], [1.539, 6.158, -4.899], [1.539, 9.239, -4.897], [-1.539, 9.236, -4.899], [4.618, 6.16, -4.897], [0.0, 0.0, -3.81], [0.0, 3.079, -3.81], [-3.079, 3.079, -3.81], [-3.079, 6.157, -3.81], [3.079, 3.079, -3.81], [3.079, 6.157, -3.81], [0.0, 6.157, -3.81], [0.0, 9.236, -3.81], [0.0, 1.539, -2.721], [0.0, 4.618, -2.721], [-3.079, 4.618, -2.721], [-3.079, 7.696, -2.721], [3.079, 4.618, -2.721], [3.079, 7.696, -2.721], [0.0, 7.696, -2.721], [0.0, 10.775, -2.721], [1.539, 10.775, -1.633], [1.539, 1.539, -1.633], [4.618, 7.696, -1.633], [-1.539, 4.618, -1.633], [-1.539, 7.696, -1.633], [4.618, 4.618, -1.633], [1.539, 4.618, -1.633], [1.539, 7.696, -1.633], [-4.618, 6.157, -0.544], [1.539, 3.079, -0.544], [-1.539, 3.079, -0.544], [-1.539, 6.157, -0.544], [-1.539, 9.236, -0.544], [4.618, 6.157, -0.544], [1.539, 6.157, -0.544], [1.539, 9.236, -0.544], [-3.079, 3.079, 0.544], [-3.079, 6.157, 0.544], [0.0, 0.0, 0.544], [0.0, 3.079, 0.544], [0.0, 6.157, 0.544], [0.0, 9.236, 0.544], [3.079, 3.079, 0.544], [3.079, 6.157, 0.544], [-3.079, 4.618, 1.633], [-3.079, 7.696, 1.633], [0.0, 1.539, 1.633], [0.0, 4.618, 1.633], [0.0, 7.696, 1.633], [0.0, 10.775, 1.633], [3.079, 4.618, 1.633], [3.079, 7.696, 1.633], [4.618, 7.696, 2.721], [-1.539, 4.618, 2.721], [-4.618, 4.618, 2.721], [1.539, 1.539, 2.721], [1.539, 4.618, 2.721], [1.539, 7.696, 2.721], [-1.539, 7.696, 2.721], [4.618, 4.618, 2.721], [-1.539, 3.079, 3.81], [-1.539, 6.157, 3.81], [-4.618, 6.157, 3.81], [1.539, 3.079, 3.81], [1.539, 6.157, 3.81], [1.539, 9.236, 3.81], [-1.539, 9.236, 3.81], [4.618, 6.157, 3.81], [-0.004, -0.008, 4.896], [0.004, 3.086, 4.896], [-3.082, 3.07, 4.896], [-3.075, 6.164, 4.896], [3.08, 3.075, 4.901], [3.077, 6.16, 4.901], [0.002, 6.153, 4.901], [-0.002, 9.239, 4.901], [-3.078, 4.617, 5.96], [0.0, 1.538, 5.96], [0.0, 7.696, 5.985], [3.079, 4.617, 5.985], [0.012, 4.622, 6.007], [3.066, 7.691, 6.007], [-0.013, 10.77, 6.007], [-3.066, 7.7, 6.007], [-1.561, 4.61, 7.057], [1.517, 1.531, 7.057], [-4.596, 4.624, 7.057], [-1.518, 1.545, 7.057], [1.573, 4.611, 7.098], [1.505, 7.701, 7.098], [-1.505, 7.689, 7.098], [4.584, 4.623, 7.098], [-1.539, 3.077, 8.133], [-4.618, 6.156, 8.133], [1.538, 3.055, 8.147], [-1.541, 6.134, 8.148], [1.541, 9.257, 8.148], [4.62, 6.178, 8.148], [-1.54, 9.235, 8.23], [1.539, 6.156, 8.23], [-0.024, 5.748, 9.216], [-3.103, 8.826, 9.216], [0.023, 9.642, 9.216], [3.102, 6.563, 9.216], [-0.013, 3.306, 9.224], [3.092, 9.005, 9.224], [-3.092, 6.384, 9.224], [0.014, 12.084, 9.224], [-0.004, 1.535, 10.998], [-3.082, 4.613, 10.998], [2.175, 3.573, 11.226], [-0.904, 6.651, 11.226], [0.896, 8.73, 11.225], [3.974, 5.651, 11.225], [3.492, 8.218, 12.215], [0.414, 11.296, 12.216], [-3.501, 7.162, 12.216], [-0.423, 4.084, 12.216], [-1.543, 9.229, 12.479], [1.536, 6.151, 12.479], [-0.002, 1.531, 13.75], [-3.081, 4.609, 13.75], [4.089, 5.658, 13.938], [2.062, 3.562, 13.939], [1.011, 8.736, 13.938], [-1.016, 6.64, 13.939], [-1.543, 9.227, 15.245], [1.536, 6.148, 15.245], [-3.588, 7.139, 15.101], [-0.509, 4.061, 15.101], [0.503, 11.313, 15.103], [3.582, 8.235, 15.103], [2.056, 3.582, 16.738], [-1.022, 6.66, 16.738], [-0.006, 1.529, 16.632], [-3.084, 4.607, 16.632], [4.091, 5.635, 16.738], [1.012, 8.714, 16.738], [-1.544, 9.226, 17.956], [1.534, 6.148, 17.956], [-3.615, 7.173, 17.836], [-0.536, 4.095, 17.836], [0.526, 11.278, 17.84], [3.605, 8.199, 17.84], [3.072, 4.607, 19.538], [-0.007, 7.686, 19.538], [1.013, 2.563, 19.37], [-2.066, 5.642, 19.37], [5.132, 6.65, 19.377], [2.053, 9.728, 19.376]]}}], "notes_on_the_results": {"notes": ["the search could add or remove atoms at the chemical potentials given, as if from a reservoir, and the interface energy includes what that gained; had the two crystals been their only source, with pure elements left over, the same cells would give 2.27 J/m², or less if those elements reacted in turn"]}, "run_times": ["structure search with the learned potential PET-MAD, 2 runs (210 to 215 atoms): 914 to 1,103 s each on 16 vCPUs (AMD EPYC).", "r²SCAN relaxation in our DFT code, 2 runs (210 to 215 atoms): 230 to 341 s each on 16 vCPUs (Intel Xeon).", "r²SCAN single point in our DFT code (215 atoms): 433 s on 16 vCPUs (AMD EPYC).", "r²SCAN single point in our DFT code (210 atoms): 340 s on 16 vCPUs (AMD EPYC)."]}